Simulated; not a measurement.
{"formula": "Na2S", "space_group": "Fm-3m", "property": "relaxed structure and ground state", "method": {"name": "BLYP", "program": "dft", "in_general": "The crystal is relaxed with density functional theory in a plane-wave PAW code, using BLYP, a GGA functional, with spin. DFT starts from a learned potential's guess (PET-MAD or PET-OMat) where that lies near the starting structure, and from the starting structure too where the guess goes far. A few collinear magnetic orders are tried wherever a moment survives, and the relaxation keeps the starting symmetry unless such an order lowers it. All this is at 0 K, for perfectly ordered crystals, without zero-point energy, spin–orbit coupling, a Hubbard U or long-range dispersion forces."}, "structure": {"cell": {"a": 6.624}, "sites": [["Na", "8c", 0.25, 0.25, 0.25], ["S", "4a", 0, 0, 0]], "relaxed_in": "BLYP", "starting_structure": "a measured one from the Crystallography Open Database", "before_relaxation": {"space_group": "Fm-3m", "cell": {"a": 6.547}, "sites": [["Na", "8c", 0.25, 0.25, 0.25], ["S", "4a", 0, 0, 0]]}}, "values": {"volume_Å3_per_atom": 24.22, "density_g_per_cm3": 1.78, "formation_energy_eV_per_atom": -1.226, "band_gap_eV": 2.46, "least_direct_gap_eV": 2.46, "magnetic_order": "none"}, "measured": ["Measured at an unlisted temperature: a = 6.547 Å (Bonneau et al., Inorganic Chemistry 31, 2127, 1992; COD 4344366). The relaxed volume is 3.6% larger."], "notes_on_the_results": {"notes": ["Relaxed Na₂S: space group Fm-3m, 3 atoms in the primitive cell, 24.22 Å³ per atom, 1.78 g/cm³", "Neighbours: Na has 4 S at 2.87 Å [NaS₄ tetrahedron]. S has 8 Na at 2.87 Å [SNa₈ cube]. The shortest Na–Na distance is 3.31 Å.", "Formation energy: −1.226 eV per atom, from bcc Na (space group Im-3m) and orthorhombic S₈ (space group Fddd).", "Magnetism: no moments survive from a start with parallel spins.", "Band gap (BLYP): 2.46 eV, direct, at Γ."]}, "run_times": {"this_calculation": ["BLYP single point, 2 runs (3 atoms): 1 s (5×5×5 k-mesh, spin-polarised) and 1 s (8×8×8 k-mesh) on 4 vCPUs (AMD EPYC).", "BLYP relaxation (3 atoms, 5×5×5 k-mesh, 5 steps): 2 s on 4 vCPUs (AMD EPYC).", "BLYP single point with band energies, 2 runs (3 atoms, 5×5×5 k-mesh): 1 s (bands at 47 k-points) and 1 s (bands at 9 k-points) on 4 vCPUs.", "Together these used 24 vCPU-seconds."]}}